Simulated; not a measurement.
{"material": "amorphous In₅₇Zn₄₃ oxide", "family": "amorphous oxide semiconductors", "design": {"base": "In", "second": "Zn", "second_percent": 43, "third": null, "third_percent": 0, "fourth": null, "fourth_percent": 0}, "nominal_atomic_percent": {"In": 24.95, "O": 56.24, "Zn": 18.82}, "method": "One cell of this glass, which learned potentials quenched from the melt and DFT then relaxed. One cell's values scatter about the glass's. Springs kept the hot anions from pairing. So fast a quench leaves more disorder than a real glass has, and the composition may really crystallise or unmix. VASP then calculated the cells in r²SCAN+rVV10 at one k-point, without spin. A cell counts as relaxed if no force is over 0.15 eV/Å. A learned potential proposes how the ions follow a strain or a field, and directions in which it slides are pinned. That can leave one cell's modulus a fifth too high. The moduli are Voigt's averages, an upper bound. Neighbours are counted within 1.32 times the cation's usual distance to its three nearest anions, and their means are over the cations. The mean bond length averages each kind of bond's median. The formation energy is from the elements' crystals and molecules, whose runs had their own cutoff and k-meshes, with no correction. The electrons' responses are plain r²SCAN's. The spectrum is of independent electrons on a finer mesh, with the empty bands raised by HSE06's shift. Tauc's line is fitted where α is 30,000 to 200,000 per cm, and no gap is given where it ends well below the cells' lowest transitions. The index is at 633 nm, from ε∞ in a finite field, with that spectrum's dispersion.", "check_against_measurements": {"summary": "Against measurements on dense films and bulk glasses of oxides and oxynitrides, this method's mean error, and its root-mean-square error in a change, were: density 1% low and 5% (45 cases); Young's modulus 18% low and 21% (29 cases); index 1% high and 3% (34 cases); dielectric constant κ 3% low and 37% (76 cases); Tauc gap 13% low and 23% (31 cases, and 1 with no value). Over amorphous materials of all sorts, they were 1% high and 2% for 50 bond lengths, and 1% high and 13% for 53 coordination numbers. No formation energy or thermal conductivity was compared.", "properties": {"density": {"bar": "met", "least_change_taken_as_resolved": "12%"}, "Young's modulus": {"bar": "missed, with an error in a change of 21% (23% among films), against a bar of 11% and 64% for predicting no change", "least_change_taken_as_resolved": "26%"}, "refractive index": {"bar": "missed, with an error in a change of 4.1% among films, against a bar of 3.5% and 19% for predicting no change", "least_change_taken_as_resolved": "7%"}, "dielectric constant κ": {"bar": "missed, with an error in a change of 37% (45% among films), against a bar of 15% and 90% for predicting no change", "least_change_taken_as_resolved": "57%"}, "mean bond length": {"bar": "missed, with an error in a change of 2.7% among films, against a bar of 2% and 22% for predicting no change", "least_change_taken_as_resolved": "4%"}, "mean coordination number": {"bar": "missed, with an error in a change of 13% (15% among films), against a bar of 10% and 69% for predicting no change", "least_change_taken_as_resolved": "17%"}}}, "atoms_in_the_cell": {"In": 24, "O": 55, "Zn": 19}, "density_g_per_cm3": 6.347, "youngs_modulus_gpa": 96.593, "mean_coordination": 4.884, "mean_bond_length_angstrom": 2.088, "formation_energy_ev_per_atom": -1.67, "bulk_modulus_gpa": 97.613, "shear_modulus_gpa": 36.175, "failures": [], "structure_from_the_learned_potential": {"cubic_cell_side_angstrom": 10.896, "positions_angstrom": {"In": [[7.029, 3.09, 4.445], [2.925, 10.566, 6.295], [1.168, 0.864, 3.664], [0.424, 9.26, 1.118], [2.704, 0.673, 0.601], [5.703, 9.785, 0.618], [10.593, 6.435, 10.14], [2.635, 8.889, 9.589], [4.039, 2.293, 3.659], [3.199, 5.708, 4.196], [7.618, 2.056, 10.072], [9.251, 3.988, 1.158], [3.744, 6.586, 0.589], [7.332, 6.296, 10.613], [10.785, 9.696, 7.283], [8.505, 9.778, 9.648], [4.814, 2.982, 6.71], [5.493, 7.682, 8.371], [2.567, 5.954, 7.736], [8.112, 8.808, 5.248], [5.197, 0.538, 8.742], [9.131, 6.804, 7.416], [2.118, 3.787, 0.882], [9.948, 3.705, 4.545]], "O": [[8.726, 2.947, 8.394], [0.878, 2.846, 4.242], [7.286, 0.356, 8.633], [1.21, 7.482, 0.233], [10.542, 5.53, 3.537], [3.482, 6.925, 9.406], [0.944, 10.363, 5.381], [6.496, 4.287, 6.211], [1.366, 10.392, 10.389], [2.624, 5.591, 2.186], [10.011, 0.261, 8.68], [0.809, 2.762, 7.296], [9.03, 10.405, 6.302], [1.899, 9.187, 7.625], [5.549, 3.499, 3.002], [3.451, 4.051, 8.027], [5.616, 1.685, 5.131], [10.13, 0.508, 3.004], [5.84, 2.688, 8.704], [5.314, 9.379, 2.713], [7.279, 0.334, 0.488], [2.629, 2.182, 2.085], [0.602, 5.658, 8.428], [6.83, 8.391, 10.109], [3.756, 8.691, 0.667], [3.557, 3.748, 5.099], [7.295, 3.956, 0.21], [10.883, 8.046, 2.794], [2.636, 7.957, 4.102], [4.537, 9.475, 8.789], [4.815, 9.727, 5.886], [3.167, 0.584, 4.362], [10.173, 7.953, 5.835], [8.816, 5.662, 9.132], [4.034, 4.433, 0.233], [6.119, 5.67, 8.956], [8.7, 2.229, 5.49], [9.823, 8.291, 8.753], [7.735, 7.28, 3.879], [4.602, 0.578, 10.793], [9.423, 9.649, 0.592], [5.065, 6.598, 4.238], [4.344, 6.777, 6.814], [0.305, 4.757, 0.701], [1.727, 2.243, 10.313], [9.639, 5.035, 6.272], [9.517, 2.025, 0.304], [9.047, 6.245, 0.94], [5.8, 6.385, 1.258], [8.511, 3.578, 3.045], [1.786, 5.611, 5.754], [3.602, 1.28, 7.527], [1.905, 10.331, 2.194], [7.523, 10.365, 3.98], [7.2, 7.522, 6.794]], "Zn": [[1.739, 3.519, 5.836], [6.121, 6.133, 5.796], [2.272, 2.493, 8.474], [9.025, 0.55, 4.555], [0.79, 6.303, 2.09], [8.898, 0.398, 1.56], [6.114, 7.526, 2.87], [7.394, 4.313, 8.047], [4.153, 8.066, 5.36], [0.029, 1.225, 10.024], [0.811, 8.714, 4.393], [4.831, 4.25, 9.409], [10.365, 4.012, 7.886], [9.215, 6.908, 2.799], [8.724, 1.229, 7.356], [5.704, 10.631, 4.444], [3.375, 9.129, 2.681], [5.758, 4.327, 1.366], [0.048, 6.253, 5.286]]}}, "structure_relaxed_by_dft": {"cubic_cell_side_angstrom": 10.847, "positions_angstrom": {"In": [[7.013, 3.037, 4.422], [2.958, 10.453, 6.283], [1.201, 0.859, 3.65], [0.36, 9.265, 1.12], [2.671, 0.678, 0.59], [5.683, 9.767, 0.637], [10.546, 6.424, 10.095], [2.587, 8.833, 9.572], [4.045, 2.23, 3.635], [3.174, 5.655, 4.179], [7.573, 2.062, 10.057], [9.221, 3.993, 1.164], [3.746, 6.559, 0.589], [7.294, 6.273, 10.543], [10.749, 9.656, 7.247], [8.473, 9.719, 9.578], [4.793, 2.97, 6.674], [5.454, 7.67, 8.304], [2.55, 5.957, 7.688], [8.051, 8.787, 5.223], [5.165, 0.538, 8.698], [9.084, 6.775, 7.37], [2.111, 3.782, 0.889], [9.917, 3.697, 4.541]], "O": [[8.69, 2.934, 8.389], [0.881, 2.821, 4.226], [7.25, 0.35, 8.625], [1.201, 7.504, 0.219], [10.496, 5.5, 3.506], [3.478, 6.886, 9.367], [0.956, 10.348, 5.384], [6.48, 4.257, 6.164], [1.319, 10.366, 10.327], [2.614, 5.578, 2.167], [9.973, 0.254, 8.634], [0.772, 2.706, 7.265], [8.973, 10.354, 6.284], [1.888, 9.057, 7.578], [5.56, 3.392, 2.954], [3.419, 4.036, 7.964], [5.608, 1.654, 5.143], [10.123, 0.466, 2.978], [5.808, 2.679, 8.658], [5.295, 9.339, 2.72], [7.167, 0.436, 0.584], [2.6, 2.167, 2.094], [0.613, 5.627, 8.401], [6.775, 8.371, 10.051], [3.747, 8.664, 0.668], [3.543, 3.697, 5.051], [7.273, 3.969, 0.205], [10.811, 8.029, 2.781], [2.609, 7.916, 4.094], [4.459, 9.447, 8.713], [4.871, 9.64, 5.884], [3.216, 0.486, 4.32], [10.129, 7.935, 5.793], [8.783, 5.632, 9.086], [4.023, 4.404, 0.235], [6.087, 5.659, 8.887], [8.685, 2.215, 5.48], [9.791, 8.243, 8.713], [7.688, 7.238, 3.888], [4.56, 0.58, 10.732], [9.292, 9.6, 0.607], [5.041, 6.525, 4.181], [4.322, 6.731, 6.757], [0.309, 4.763, 0.682], [1.714, 2.26, 10.271], [9.59, 5.022, 6.244], [9.477, 2.03, 0.329], [9.0, 6.245, 0.931], [5.787, 6.359, 1.242], [8.484, 3.555, 3.037], [1.77, 5.56, 5.727], [3.571, 1.263, 7.47], [1.882, 10.281, 2.173], [7.524, 10.339, 3.917], [7.159, 7.506, 6.767]], "Zn": [[1.738, 3.479, 5.835], [6.119, 6.1, 5.742], [2.257, 2.477, 8.436], [9.041, 0.54, 4.547], [0.793, 6.313, 2.077], [8.795, 0.405, 1.611], [6.092, 7.489, 2.84], [7.357, 4.287, 8.0], [4.173, 8.013, 5.29], [0.008, 1.258, 9.977], [0.791, 8.694, 4.383], [4.797, 4.25, 9.353], [10.316, 3.996, 7.877], [9.162, 6.886, 2.785], [8.696, 1.238, 7.328], [5.691, 10.586, 4.408], [3.349, 9.088, 2.675], [5.732, 4.297, 1.359], [0.058, 6.241, 5.252]]}}, "run_times": ["melt and quench on the learned potential PET-MAD-S 1.6 (with VASP's single points, to correct its pressure), 4 runs (96 to 103 atoms): 2,804 to 3,778 s each on 16 vCPUs (AMD EPYC).", "r²SCAN+rVV10 relaxation in VASP, 6 runs (96 to 103 atoms): 715 to 3,349 s each on 16 vCPUs (AMD EPYC, Intel Xeon).", "r²SCAN response to a field in VASP, 4 runs (96 to 103 atoms): 2,691 to 4,236 s each on 16 vCPUs (AMD EPYC).", "r²SCAN+rVV10 force constants in VASP, 4 runs (96 to 103 atoms): 1,379 to 2,543 s each on 16 vCPUs (AMD EPYC).", "r²SCAN+rVV10 elastic constants in VASP, 6 runs (96 to 103 atoms): 2,207 to 3,541 s each on 16 vCPUs (AMD EPYC, Intel Xeon).", "HSE06 levels in VASP, 4 runs (96 to 103 atoms): 249 to 496 s each on 16 vCPUs (AMD EPYC).", "r²SCAN optical spectrum in VASP, 4 runs (96 to 103 atoms): 1,490 to 2,583 s each on 16 vCPUs (AMD EPYC).", "melt and quench on the learned potential PET-MAD-S 1.6, 2 runs (98 atoms): 2,849 to 3,871 s each on 16 vCPUs (AMD EPYC)."]}